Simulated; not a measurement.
{"formula": "TbZnPO", "space_group": "R-3m", "property": "Bader charges", "method": {"name": "r²SCAN, with Bader's analysis of the density", "program": "our DFT code", "known_error": "In our tests on ten compounds of lanthanides with 4f in the core, our DFT code's charge on the lanthanide was 0.03 to 0.08 e higher than VASP's, and no other element's differed by more."}, "notes": ["A Bader charge is not an oxidation state: in a salt it's usually smaller, and in an alloy it also counts how the atoms share the space.", "Our own script averages the atoms' charges, and gives any maximum of the density on a bond between two like atoms of a non-metal or metalloid to those atoms.", "The remaining notes are on the crystal's structure and ground state.", "Tb is calculated as trivalent, with its 4f electrons held in the core, so their moment and levels are left out. Its PAW file is pslibrary's, regenerated with an added f projector that was set by agreement with VASP.", "Tb's filled 4f level can really lie above the anions' bands, and narrow the gap greatly.", "The gap in r²SCAN is typically 20 to 30% too narrow, by our tests."], "caution": "The crystal's structure or ground state is in some doubt; see the notes after the results.", "structure": {"cell": {"a": 3.885, "c": 30.356}, "sites": [["Tb", "6c", 0, 0, 0.12], ["Zn", "6c", 0, 0, 0.3037], ["P", "6c", 0, 0, 0.3875], ["O", "6c", 0, 0, 0.1946]], "relaxed_in": "r²SCAN", "starting_structure": "a calculated one, made by putting other elements into a structure from the Materials Project or the Crystallography Open Database and relaxing it with the learned potential PET-OMat"}, "values": {"mean_charges_e": {"Tb": 2.07, "Zn": 0.65, "P": -1.31, "O": -1.41}, "mean_basin_volumes_Å3": {"Tb": 15.0, "Zn": 12.9, "P": 24.0, "O": 14.2}}, "ground_state": {"method": "r²SCAN", "program": "our DFT code", "energy_above_hull_meV_per_atom": 0, "magnetic_order_without_4f_moments": "none"}, "notes_on_the_results": {"notes": ["The remaining notes are on the crystal's structure and ground state.", "Learned potentials relaxed some other structures of this formula and put them higher, and DFT didn't calculate them, so one may still be lower."]}, "run_times": {"this_property": ["Our DFT code, r²SCAN single point with Bader charges (8 atoms, 432 k-points): 18 s on 4 vCPUs (Intel Xeon)."]}}